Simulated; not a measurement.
{"formula": "La2SnSe", "space_group": "Cmcm", "property": "plasma frequency and Fermi velocity", "method": {"name": "r²SCAN+rVV10", "program": "The DFT code and BoltzTraP2 26.3.1", "known_error": "In our tests on 28 metals, its plasma frequencies missed the measured ones by 13% in the median and were mostly too high, most of all in the magnets Fe and FeSn, at 1.7 and 2.6 times the measured."}, "notes": ["BoltzTraP2 interpolated the bands from 1023 irreducible k-points. The sums over the Fermi surface are at 300 K, without spin–orbit coupling. The plasma frequency is Drude's, unscreened. All electrons are taken to have one mean free path λ, which isn't calculated. Correlations that make electrons heavier are left out."], "values": {"plasma_frequency_eV": 2.57, "rms_fermi_velocity_1e5_m_per_s": 3.46, "resistivity_times_mean_free_path_1e-16_ohm_m2": 29.3, "lowest_plasma_frequency_eV": 2.15, "highest_plasma_frequency_eV": 2.96, "resistivity_times_mean_free_path_along_best_axis_1e-16_ohm_m2": 22.6, "resistivity_times_mean_free_path_along_worst_axis_1e-16_ohm_m2": 40.7}, "structure": {"cell": {"a": 4.518, "b": 24.175, "c": 4.424}, "sites": [["La", "4c", 0, 0.0677, 0.25], ["La", "4c", 0, 0.3151, 0.25], ["Sn", "4c", 0, 0.455, 0.25], ["Se", "4c", 0, 0.191, 0.25]], "relaxed_in": "r²SCAN+rVV10", "starting_structure": "a calculated one from the Alexandria database"}, "ground_state": {"method": "r²SCAN+rVV10", "program": "dft", "energy_above_hull_meV_per_atom": 35, "magnetic_order": "none"}, "notes_on_the_results": {"notes": ["The plasma frequency is 2.96 eV along c, 2.54 along b and 2.15 along a, with a root mean square of 2.57. On their own k-mesh, these sums have 0.64 states per eV and atom at the Fermi level.", "The resistivity times λ is 22.6 × 10⁻¹⁶ Ω m² along c, 29.7 along b and 40.7 along a, with a harmonic mean of 29.3.", "The remaining notes are on the crystal's structure and ground state.", "Another structure of this formula, one from Alexandria in space group I4_1/amd, lies 23 meV per atom below the crystal."]}, "run_times": {"this_property": ["r²SCAN+rVV10 single point with band energies, 7 runs (8 atoms, 243 k-points): from 6 s (bands at 68 k-points) to 21 s (bands at 320 k-points) on 16 vCPUs, summing to 1.7 min.", "BoltzTraP2, band interpolation and Boltzmann transport, 4 runs (8 atoms, 5 bands): from 3 s (68 irreducible k-points) to 9 s (1,023 irreducible k-points) on 4 vCPUs (AMD EPYC), summing to 19 s.", "Together these used 28 vCPU-minutes."]}}